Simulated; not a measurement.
{"material": "amorphous Sn₄₄In₃₆W₂₀ oxide", "nominal_atomic_percent": {"In": 11.92, "O": 66.89, "Sn": 14.57, "W": 6.62}, "how_its_cells_were_made": "The learned potential PET-MAD-S 1.6 cooled 6 melts of about 101 atoms (starting temperature 3500 to 4000 K) at 76 to 240 K/ps, with its pressure corrected to DFT's, to 45% of their starting temperature, and then to 300 K in a few ps. VASP, in r²SCAN+rVV10 without spin, then relaxed each glass's atoms and volume at 0 K. Springs kept the hot anions from pairing. So fast a quench leaves more disorder than a real glass has, and the composition may really crystallise or unmix.", "cells": 6, "density": {"method": "The volume that VASP's r²SCAN+rVV10 gave after the learned potential's quench.", "known_error": "It was 4% from the measured density (root mean square) in 45 oxide glasses and dense films.", "g_per_cm3": 6.72}, "thermal_conductivity": {"method": "Calculated by the harmonic theory of Allen and Feldman, in r²SCAN+rVV10 without spin, by our plane-wave PAW DFT code. That relaxed each cell's atoms again at its volume, to 0.003 eV/Å, and found its force constants by perturbation theory, at 500 eV and Γ. They were interpolated to 4×4×4 wavevectors, with the long-ranged forces of the Born charges. A mode's diffusivity sums its couplings to the others by the heat flux, and we gave that sum's delta function a Gaussian's standard deviation of 1 to 1.1 meV, which is four spacings of the lower half of the modes. The modes have Bose–Einstein statistics, and the structure is frozen at every temperature. Anharmonicity, the long free paths of sound waves, any electrons' heat and a film's interfaces are left out.", "known_error": "It usually reads low, and it failed its check on films. For about 55 bulk oxide glasses at room temperature, it gave a median 0.8 of the measured value, and 0.65 to 1.1 for eight in ten. About a quarter of those were measured as diffusivities, which we multiplied by our own heat capacities. For 19 oxide and nitride films the median was 0.8 too, but that range was 0.5 to 1.6, and it predicted the changes between one laboratory's films no better than assuming none. In–Zn and In–Ga–Zn oxides read 0.45 to 0.75, and no oxide of Hf or Zr could be checked. Other temperatures are nearly unchecked, and the cold values can be much lower still, as Si₃N₄'s was at 100 K.", "numerical_tests": "In tests on three to fourteen oxide cells each, other k-points, a higher cutoff or HSE06 moved the value at 300 K by under 2%. Twice the atoms moved Al₂O₃'s by 2%, and SiO₂'s by −1 ± 8%. VASP's force constants, with our own sum, agreed within 3% in two cells.", "cautions": ["Some of these results are doubtful; see the notes after them."], "at_300_k_w_per_m_k": 0.68, "its_standard_error_over_the_cells": 0.01, "by_cell_at_300_k_w_per_m_k": {"1": 0.673, "2": 0.701, "3": 0.634, "4": 0.672, "5": 0.695, "6": 0.704}, "thermal_diffusivity_at_300_k_mm2_per_s": 0.29, "by_temperature_w_per_m_k": {"100 K": 0.386, "150 K": 0.504, "200 K": 0.584, "250 K": 0.64, "300 K": 0.68, "400 K": 0.73, "500 K": 0.758, "600 K": 0.775}, "notes_on_the_results": {"cautions": ["In cell 6, some interpolated modes away from Γ are imaginary, and are left out."]}}, "minimum_thermal_conductivity": {"method": "Cahill and Pohl's formula, for comparison, with the speeds of sound from Voigt's averages of VASP's r²SCAN+rVV10 elastic constants. For those a learned potential proposed how the ions follow a strain.", "known_error": "For about 75 oxides and nitrides, the value at 300 K was a median 1.0 times the measured one, and 0.7 to 1.6 for eight in ten. Such cells' Young's moduli average about a fifth under the measured ones, so the speeds are probably a tenth low.", "longitudinal_and_transverse_speeds_km_per_s": [4.5, 2.37], "at_300_k_w_per_m_k": 0.84, "at_high_temperature_w_per_m_k": 0.91}, "thermodynamics": {"method": "Our harmonic sums over the same r²SCAN+rVV10 modes of our DFT code, at constant volume.", "known_error": "They weren't checked against measurements. They leave out anharmonicity, expansion, the glass transition and the configurational entropy.", "heat_capacity_j_per_g_k": {"100 K": 0.155, "150 K": 0.225, "200 K": 0.279, "250 K": 0.319, "300 K": 0.349, "400 K": 0.389, "500 K": 0.411, "600 K": 0.425}, "vibrational_entropy_at_300_k_j_per_k_and_mole_of_atoms": 20.9, "zero_point_energy_mev_per_atom": 68.3}, "vibrations": {"method": "Our sums over the same harmonic r²SCAN+rVV10 modes and Allen–Feldman diffusivities of our DFT code, with the cells pooled. A participation ratio is 1 where all atoms share a mode's energy equally.", "known_error": "They weren't checked against measurements. In four cells of various glasses, VASP's wavenumbers agreed within about 5 cm⁻¹ (root mean square). So small a cell describes the lowest band poorly, and overstates a localised mode's participation ratio.", "columns": ["per cent of the modes", "their mean diffusivity in mm²/s", "per cent of the conductivity at 300 K", "their mean participation ratio at Γ", "per cent of the infrared intensity at Γ, by the Born charges of every cell"], "by_wavenumber_per_cm": {"0 to 100": [11.0, 0.504, 25.3, 0.25, 1.1], "100 to 200": [19.8, 0.361, 31.3, 0.35, 5.2], "200 to 300": [16.8, 0.248, 17.0, 0.37, 12.4], "300 to 400": [12.5, 0.207, 9.4, 0.29, 14.1], "400 to 500": [11.5, 0.181, 6.5, 0.22, 16.9], "500 to 600": [9.5, 0.204, 5.2, 0.18, 17.3], "600 to 700": [8.0, 0.182, 3.2, 0.16, 11.1], "700 to 800": [5.4, 0.135, 1.3, 0.11, 9.3], "800 to 900": [3.2, 0.181, 0.8, 0.08, 9.9], "900 to 1000": [2.0, 0.053, 0.1, 0.04, 2.6], "1000 to 1100": [0.3, 0.003, 0.0, 0.03, 0.1]}}, "dielectric_response": {"method": "Perturbation theory in r²SCAN+rVV10 by our DFT code, on a shifted 2×2×2 mesh, with the ions' part from the harmonic modes at Γ. One soft mode can dominate that part in a cell, so these are medians over every cell.", "known_error": "These weren't themselves checked against measurements. In 356 oxide cells both constants were a median 2% above those of a method in VASP, whose static constant erred by about 25% against measured oxides. That one was 1.6 to 1.8 times too high for five of nine films with much La or Zr, and only 0.4 to 0.6 of the four highest measured constants, those of Nb₂O₅, SrTa₂O₆, LaLuO₃ and a bismuth borate.", "electronic_dielectric_constant": 4.19, "static_dielectric_constant": 14.3, "mean_born_charges_e": {"In": 3.47, "O": -2.08, "Sn": 4.19, "W": 5.54}}, "notes_on_the_results": {"remarks": ["1 of the 6 melts showed Bragg peaks at first, and ended amorphous only when cooled again, faster."]}, "run_times": ["r²SCAN+rVV10 relaxation, perturbation theory with a field and Allen–Feldman sums in our DFT code, 6 runs (99 to 103 atoms): 597 to 770 s each on 16 vCPUs (AMD EPYC)."]}